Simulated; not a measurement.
{"material": "amorphous SiO₂/largely crystalline HfO₂ with an oxide layer of 75% P and 25% Li", "family": "dipole layers between amorphous silica and largely crystalline hafnia", "design": {"dopant": "Li", "codopant": "P", "share": 75}, "added_cations_1e14_per_cm2": {"Li": 1.81, "P": 5.44}, "method": "Learned potentials made this structure. NEP89 quenched the two films, and PET-MAD relaxed them, and then, with every mass set to 25 u, melted the middle of the stack at 5000 K, held it at 3200 K for 4.5 ps, cooled it to 1400 K in 9 ps and then to 100 K, and relaxed it. r²SCAN at 500 eV (PAW, Γ point, dipole correction) then relaxed it for up to 12 steps, towards 0.12 eV/Å. Atoms tagged 0 stayed where the potentials put them, and those tagged 2 moved as one body. The undoped stacks' and crystalline oxides' values were calculated beforehand in the DFT code, with the same PAW files. A threshold shift is the vacuum step of a blank, which is the same stack with a layer of HfO₂, less this stack's. In trials with P alone, no chain of bonds joined the silica to the hafnia in 3 of 16 cells. The shift of such a cell is that of two separate faces with the oxide between them, and not of a bonded gate stack.", "check_against_measurements": "This method missed its check: for six elements, differences between mean shifts were 0.32 V off, where 0.25 was allowed and predicting no change gives 0.44. That supports a large change's direction, and not its size. The other quantities are unchecked. No measured shift was compared for Li. No measured shift was compared for P.", "limits": "There is no silicon channel, gate metal or fixed charge, and the layer was put at the interface by hand. The potentials have no explicit long-range electrostatics. PET-MAD's energies favour large dipoles more than r²SCAN's do, so it probably exaggerates differences between layers. The slab's free faces can set its gap. The melt's height is fixed by an assumed volume for each oxide, which the added thickness mostly repeats.", "note": "This is one small glass. Its step scatters from glass to glass by 0.6 to 1.2 V, depending on the layer, so only the mean of many is a prediction. A state's shares are as the DFT code divides it among the atoms, and another division would give other shares.", "zero_of_the_shifts": "The blank only adds HfO₂ to HfO₂, which should shift nothing, yet its vacuum step lies 0.26 ± 0.05 V from that of the stack with no layer, for an unknown cause. So the zero of these shifts is unsure by about that much, and those from the blank were mostly more negative than the measured ones.", "threshold_shift_of_all_cells_V": {"mean": -0.681, "standard_error": 0.123, "cells": 127, "mean_from_the_stack_with_no_layer": -0.417}, "r2SCAN": {"vacuum_step_hafnia_less_silica_eV": -1.32, "slab_gap_eV": 4.331, "highest_filled_state_shares": {"O": 0.95, "Si": 0.0, "Hf": 0.04, "P": 0.0, "Li": 0.0}, "lowest_empty_state_shares": {"O": 0.38, "Si": 0.0, "Hf": 0.61, "P": 0.0, "Li": 0.0}, "threshold_shift_V": -0.297, "largest_force_left_eV_per_angstrom": 0.118, "dopants": {"Li": {"effective_coordination_number": 3.52, "oxygen_bond_angstrom": 2.032, "share_of_its_oxygens_on_Si": 0.12, "share_of_its_oxygens_on_Hf": 0.62}, "P": {"effective_coordination_number": 3.93, "oxygen_bond_angstrom": 1.535, "share_of_its_oxygens_on_Si": 0.0, "share_of_its_oxygens_on_Hf": 0.87}}, "Si_O_Si_bridges": 47, "oxygens_on_one_Si": 2, "O_O_bonds": 0}, "structure_from_the_learned_potentials": {"cell_angstrom": [10.5, 10.5, 30.0], "elements": "O O O O Si O Si O O O O O Si O O Si Si Si O Si Si O O O Si O Si O O Si O O O Si O O O O O Si Si O O Si O O O O O Si Si O O O O O O Si Si O Si O O O Si Si O O Si O O Si O O Hf Hf O O O O O O O O O Hf Hf O Hf O Hf Hf Hf Hf O O Hf O Hf O O O O O O O O Hf Hf O Hf Hf Hf O O O Hf O O O O O O Hf O Hf O O O O O O Hf Hf O O O Hf O O O O Hf Hf O O O O O O O P O P Li O O O O O P P Li O P O P O", "tags": "101100001101111010111001000011101101111100010001011101000000111001010010112112121122211212111222212212111212222211222221211211111212212111122212111111111111111111111111", "positions_angstrom": [[3.918, 8.628, 10.406], [8.443, 6.073, 8.031], [6.199, 4.538, 12.274], [0.408, 7.984, 18.564], [9.724, 2.888, 8.512], [2.887, 0.908, 8.217], [4.263, 3.494, 7.184], [10.034, 6.24, 6.021], [0.658, 8.713, 10.447], [3.957, 3.703, 11.486], [4.219, 4.968, 6.518], [9.834, 6.469, 10.503], [3.311, 1.874, 9.449], [4.776, 6.158, 10.682], [1.739, 5.127, 14.626], [7.697, 0.242, 6.042], [2.452, 3.185, 11.743], [8.454, 5.959, 6.398], [8.168, 0.505, 11.794], [1.992, 5.615, 13.119], [4.691, 5.083, 11.899], [3.634, 6.554, 8.379], [2.22, 6.694, 6.215], [0.2, 1.103, 12.175], [1.938, 1.7, 7.13], [7.77, 4.581, 5.807], [6.352, 8.117, 6.301], [4.83, 7.526, 6.157], [6.504, 2.233, 10.902], [6.655, 0.592, 11.156], [8.658, 3.059, 12.056], [3.028, 2.708, 6.428], [8.903, 8.832, 9.195], [8.959, 5.503, 9.496], [8.655, 2.882, 7.325], [9.415, 1.898, 9.83], [2.612, 2.547, 16.91], [3.645, 5.776, 12.977], [2.077, 2.371, 10.392], [9.325, 1.645, 11.469], [7.491, 9.409, 8.685], [9.236, 10.458, 5.598], [0.541, 7.594, 8.116], [1.641, 0.752, 12.964], [6.641, 9.567, 5.569], [3.904, 3.24, 8.777], [10.012, 4.357, 9.147], [6.661, 10.079, 9.889], [6.643, 8.289, 7.884], [3.64, 7.056, 9.936], [7.263, 3.642, 11.381], [2.439, 2.174, 12.994], [7.672, 0.173, 7.676], [2.66, 10.22, 12.14], [0.144, 10.117, 7.883], [0.609, 8.67, 5.714], [5.844, 3.1, 7.013], [0.024, 8.908, 8.964], [0.727, 7.261, 6.515], [7.322, 1.73, 5.49], [0.759, 7.138, 10.997], [1.074, 6.9, 12.6], [2.144, 6.596, 10.355], [1.306, 0.767, 5.958], [0.179, 10.134, 6.253], [4.021, 10.043, 11.256], [0.671, 2.4, 7.931], [7.706, 4.732, 10.224], [3.73, 6.478, 6.782], [7.495, 7.1, 5.756], [4.211, 0.847, 10.293], [7.357, 3.101, 6.396], [5.275, 8.427, 16.406], [2.302, 10.46, 18.447], [7.34, 7.161, 24.082], [9.301, 3.965, 19.456], [8.258, 7.28, 19.386], [8.488, 1.911, 24.51], [2.864, 7.43, 18.156], [8.814, 3.662, 22.697], [2.182, 1.776, 20.57], [10.192, 8.886, 20.855], [3.238, 5.407, 24.508], [0.84, 3.658, 22.504], [0.801, 8.91, 24.463], [1.587, 10.408, 20.241], [8.92, 9.078, 19.302], [8.489, 8.909, 24.51], [5.621, 3.601, 20.322], [6.089, 3.663, 22.498], [2.048, 0.247, 16.447], [5.772, 0.145, 20.256], [0.784, 7.072, 20.459], [7.34, 3.661, 24.084], [3.244, 8.914, 24.506], [6.048, 8.912, 24.451], [4.68, 8.913, 22.977], [8.653, 4.778, 17.49], [9.932, 8.911, 22.988], [3.243, 1.911, 24.506], [4.767, 5.364, 20.885], [3.56, 3.661, 22.689], [5.17, 2.744, 16.908], [10.093, 5.383, 20.76], [5.316, 6.758, 18.722], [3.564, 7.162, 22.697], [8.914, 2.258, 18.178], [4.679, 1.913, 22.977], [7.343, 0.16, 24.083], [0.799, 1.912, 24.465], [9.931, 1.912, 22.989], [2.093, 3.66, 24.087], [3.927, 7.123, 20.088], [8.349, 5.326, 15.068], [8.812, 7.164, 22.692], [6.043, 5.412, 24.454], [2.093, 7.161, 24.088], [6.09, 7.16, 22.496], [0.842, 7.164, 22.503], [2.262, 5.724, 20.354], [3.563, 0.164, 22.69], [7.29, 4.566, 19.615], [4.86, 1.836, 20.964], [2.098, 0.16, 24.089], [10.286, 0.356, 19.217], [7.114, 6.202, 18.255], [6.425, 0.145, 15.863], [3.95, 3.444, 18.981], [10.119, 2.655, 20.649], [0.796, 5.415, 24.455], [1.489, 0.301, 14.487], [8.486, 5.414, 24.507], [4.677, 5.41, 22.979], [1.545, 3.588, 20.475], [6.047, 1.914, 24.45], [7.592, 10.041, 20.243], [10.136, 3.735, 15.794], [6.874, 1.651, 17.294], [1.524, 8.748, 16.437], [8.816, 0.161, 22.698], [0.842, 0.16, 22.508], [6.091, 0.16, 22.497], [1.446, 4.452, 16.446], [9.927, 5.414, 22.983], [3.984, 0.045, 16.106], [5.476, 10.309, 12.082], [1.5, 4.435, 12.089], [0.717, 4.005, 18.61], [3.511, 4.746, 16.91], [1.028, 6.328, 16.898], [8.08, 7.305, 16.68], [1.506, 7.657, 17.491], [6.243, 5.821, 16.277], [5.273, 9.892, 16.615], [4.502, 6.704, 16.912], [6.523, 2.007, 19.202], [0.206, 1.128, 16.835], [2.288, 8.474, 20.566], [7.079, 7.385, 14.308], [8.554, 10.468, 17.592], [9.701, 0.967, 17.925], [7.363, 6.581, 15.517], [6.637, 9.2, 14.297], [4.819, 8.925, 20.743], [3.868, 3.336, 17.438], [7.733, 2.997, 15.948], [8.71, 4.158, 16.062], [5.558, 10.409, 18.085]]}, "structure_after_r2SCAN": {"cell_angstrom": [10.5, 10.5, 30.0], "elements": "O O O O Si O Si O O O O O Si O O Si Si Si O Si Si O O O Si O Si O O Si O O O Si O O O O O Si Si O O Si O O O O O Si Si O O O O O O Si Si O Si O O O Si Si O O Si O O Si O O Hf Hf O O O O O O O O O Hf Hf O Hf O Hf Hf Hf Hf O O Hf O Hf O O O O O O O O Hf Hf O Hf Hf Hf O O O Hf O O O O O O Hf O Hf O O O O O O Hf Hf O O O Hf O O O O Hf Hf O O O O O O O P O P Li O O O O O P P Li O P O P O", "tags": "101100001101111010111001000011101101111100010001011101000000111001010010112112121122211212111222212212111212222211222221211211111212212111122212111111111111111111111111", "positions_angstrom": [[3.869, 8.635, 10.391], [8.443, 6.073, 8.031], [6.134, 4.539, 12.255], [-0.167, 8.18, 18.255], [9.724, 2.888, 8.512], [2.887, 0.908, 8.217], [4.263, 3.494, 7.184], [10.034, 6.24, 6.021], [0.649, 8.734, 10.443], [3.901, 3.694, 11.475], [4.219, 4.968, 6.518], [9.798, 6.483, 10.473], [3.307, 1.878, 9.439], [4.711, 6.166, 10.708], [1.447, 5.114, 14.476], [7.697, 0.242, 6.042], [2.386, 3.19, 11.69], [8.454, 5.959, 6.398], [8.089, 0.523, 11.763], [1.873, 5.607, 13.028], [4.618, 5.078, 11.907], [3.634, 6.554, 8.379], [2.22, 6.694, 6.215], [0.133, 1.125, 11.986], [1.938, 1.7, 7.13], [7.77, 4.581, 5.807], [6.352, 8.117, 6.301], [4.83, 7.526, 6.157], [6.431, 2.243, 10.868], [6.585, 0.602, 11.12], [8.582, 3.066, 12.022], [3.028, 2.708, 6.428], [8.9, 8.84, 9.2], [8.938, 5.491, 9.488], [8.655, 2.882, 7.325], [9.316, 1.905, 9.775], [2.086, 2.762, 16.681], [3.534, 5.737, 12.973], [2.051, 2.352, 10.347], [9.226, 1.663, 11.403], [7.491, 9.409, 8.685], [9.236, 10.458, 5.598], [0.541, 7.594, 8.116], [1.51, 0.776, 12.836], [6.641, 9.567, 5.569], [3.904, 3.24, 8.777], [10.012, 4.357, 9.147], [6.619, 10.071, 9.87], [6.643, 8.289, 7.884], [3.6, 7.059, 9.927], [7.191, 3.653, 11.351], [2.323, 2.187, 12.944], [7.672, 0.173, 7.676], [2.599, 10.242, 12.103], [0.144, 10.117, 7.883], [0.609, 8.67, 5.714], [5.844, 3.1, 7.013], [0.024, 8.908, 8.964], [0.727, 7.261, 6.515], [7.322, 1.73, 5.49], [0.717, 7.155, 10.96], [1.012, 6.93, 12.55], [2.098, 6.607, 10.317], [1.306, 0.767, 5.958], [0.179, 10.134, 6.253], [3.96, 10.046, 11.234], [0.671, 2.4, 7.931], [7.667, 4.73, 10.197], [3.73, 6.478, 6.782], [7.495, 7.1, 5.756], [4.204, 0.849, 10.287], [7.357, 3.101, 6.396], [4.71, 8.706, 16.035], [1.801, 10.654, 18.247], [6.713, 7.386, 23.773], [8.695, 4.173, 19.172], [7.753, 7.476, 19.06], [7.86, 2.137, 24.201], [2.289, 7.615, 17.898], [8.187, 3.888, 22.388], [1.569, 2.002, 20.325], [9.595, 9.117, 20.54], [2.61, 5.633, 24.198], [0.213, 3.884, 22.195], [0.174, 9.136, 24.154], [0.996, 10.615, 20.003], [8.348, 9.301, 18.963], [7.862, 9.135, 24.201], [5.042, 3.818, 20.032], [5.461, 3.889, 22.188], [1.549, 0.453, 16.263], [5.195, 0.364, 19.948], [0.178, 7.279, 20.154], [6.713, 3.887, 23.774], [2.616, 9.14, 24.197], [5.42, 9.138, 24.142], [4.052, 9.139, 22.668], [8.087, 5.016, 17.195], [9.304, 9.137, 22.679], [2.615, 2.137, 24.197], [4.168, 5.582, 20.574], [2.932, 3.887, 22.38], [4.639, 3.011, 16.66], [9.486, 5.588, 20.467], [4.769, 7.069, 18.44], [2.936, 7.387, 22.388], [8.368, 2.476, 17.86], [4.052, 2.139, 22.668], [6.716, 0.385, 23.774], [0.171, 2.138, 24.156], [9.304, 2.138, 22.68], [1.466, 3.885, 23.778], [3.341, 7.351, 19.794], [7.78, 5.575, 14.78], [8.185, 7.39, 22.383], [5.415, 5.638, 24.145], [1.466, 7.387, 23.779], [5.462, 7.385, 22.186], [0.214, 7.39, 22.194], [1.649, 5.928, 20.079], [2.935, 0.389, 22.381], [6.689, 4.798, 19.296], [4.28, 2.05, 20.661], [1.47, 0.386, 23.78], [9.736, 0.577, 18.912], [6.537, 6.444, 17.964], [5.9, 0.416, 15.561], [3.385, 3.627, 18.74], [9.487, 2.858, 20.362], [0.168, 5.641, 24.146], [1.127, 0.335, 14.305], [7.858, 5.639, 24.198], [4.049, 5.636, 22.67], [0.949, 3.811, 20.206], [5.42, 2.14, 24.141], [6.999, 10.207, 19.924], [9.588, 4.007, 15.483], [6.34, 1.898, 16.998], [1.011, 8.965, 16.188], [8.188, 0.387, 22.388], [0.214, 0.386, 22.199], [5.463, 0.386, 22.188], [0.887, 4.608, 16.266], [9.3, 5.64, 22.674], [3.477, 0.375, 15.871], [5.418, 10.301, 12.073], [1.428, 4.45, 11.953], [0.122, 4.216, 18.338], [2.965, 4.988, 16.734], [0.487, 6.532, 16.578], [7.487, 7.563, 16.364], [0.945, 7.848, 17.204], [5.664, 6.059, 15.992], [4.752, 10.159, 16.307], [3.947, 6.982, 16.618], [5.992, 2.224, 18.924], [-0.298, 1.38, 16.559], [1.68, 8.671, 20.294], [6.472, 7.568, 13.985], [8.034, 10.689, 17.258], [9.165, 1.189, 17.617], [6.775, 6.818, 15.218], [6.039, 9.389, 13.919], [4.202, 9.169, 20.443], [3.33, 3.573, 17.197], [7.189, 3.243, 15.645], [8.158, 4.412, 15.764], [5.06, 10.616, 17.79]]}, "run_times": ["melt and quench of 2 cells with the learned potential PET-MAD, 64 runs (168 atoms): 2,181 to 4,657 s each on 4 vCPUs (AMD EPYC, Intel Xeon).", "r²SCAN relaxation, 128 runs (168 atoms): 106 to 568 s each on 16 vCPUs (AMD EPYC, Intel Xeon).", "HSE06 single point, 4 runs (168 atoms): 390 to 736 s each on 16 vCPUs (AMD EPYC, Intel Xeon)."]}